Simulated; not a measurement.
{"formula": "Sc4NiRu2Zn", "space_group": "R-3m", "property": "electric field gradients and quadrupole couplings", "method": {"name": "r²SCAN", "program": "our DFT code", "known_error": "In our tests on 74 crystals, 83 quadrupole couplings of various elements lay typically 10% from the measured ones, and within 25% four times in five, though small ones can be far off."}, "notes": ["The gradients are for atoms at rest. Vzz is the tensor's principal value of largest size. A coupling is the size of eQVzz/h, for the isotope's tabulated quadrupole moment Q (Stone, IAEA, INDC(NDS)-0833, 2021). A site's number counts its element's sites in the structure's order.", "The gradient at Ni is less sure than the known error says. In our repeats of gradients over 0.3 × 10²¹ V/m² that passed our other checks, our DFT code's and VASP's sizes differed by over a quarter at 17 of 48 sites of Ni and 12 of 44 of Ir, against 4% of all others."], "caution": "Some of these results are doubtful; see the notes after them.", "structure": {"cell": {"a": 4.535, "c": 22.279}, "sites": [["Sc", "6c", 0, 0, 0.1219], ["Sc", "6c", 0, 0, 0.3727], ["Ni", "3a", 0, 0, 0], ["Ru", "6c", 0, 0, 0.2496], ["Zn", "3b", 0, 0, 0.5]], "relaxed_in": "r²SCAN", "starting_structure": "a calculated one from the Alexandria database"}, "values": {"sites": {"Sc1": {"Vzz_1e21_V_per_m2": -0.26, "asymmetry": 0.0, "Vzz_axis": "along c (along its bonds to Ni and Ru)", "isotope": "45Sc", "quadrupole_coupling_size_MHz": 1.36, "highest_NQR_line_MHz": 0.292}, "Sc2": {"Vzz_1e21_V_per_m2": 0.23, "asymmetry": 0.0, "Vzz_axis": "along c (along its bonds to Ru and Zn)", "isotope": "45Sc", "quadrupole_coupling_size_MHz": 1.21, "highest_NQR_line_MHz": 0.26}, "Ni": {"Vzz_1e21_V_per_m2": 0.45, "asymmetry": 0.0, "isotope": "61Ni", "quadrupole_coupling_size_MHz": 1.77, "highest_NQR_line_MHz": 0.883}, "Ru": {"Vzz_1e21_V_per_m2": -1.06, "asymmetry": 0.0, "isotope": "101Ru", "quadrupole_coupling_size_MHz": 11.8, "highest_NQR_line_MHz": 3.53}, "Zn": {"Vzz_1e21_V_per_m2": -0.38, "asymmetry": 0.0, "isotope": "67Zn", "quadrupole_coupling_size_MHz": 1.13, "highest_NQR_line_MHz": 0.338}}}, "ground_state": {"method": "r²SCAN", "program": "our DFT code", "energy_above_hull_meV_per_atom": 26, "magnetic_order": "none"}, "notes_on_the_results": {"notes": ["At Ni, Ru and Zn, a coarser mesh of k-points may change the gradient by up to a quarter, or by 0.04 × 10²¹ V/m² where it is small."]}, "run_times": {"this_property": ["Our DFT code, r²SCAN single point with electric field gradients (8 atoms, 2,916 k-points): 19 s on 16 vCPUs (AMD EPYC).", "Our DFT code, r²SCAN single point with electric field gradients (8 atoms, 1,372 k-points): 21 s on 4 vCPUs (AMD EPYC).", "Together these used 6.5 vCPU-minutes."]}}